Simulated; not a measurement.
{"film": "amorphous In–Ga–Zn oxide (In:Ga:Zn = 2:1:3)", "defect": "one added H", "series": "Added H atoms in amorphous In–Ga–Zn oxide (In:Ga:Zn = 2:1:3), from site to site", "method": "Plane-wave PAW DFT in our DFT code, at the one k-point (¼, ¼, ¼) and at the film's own fixed lattice. r²SCAN found the structures, with the middle of a smooth cutoff at 330 eV in the searches and then at 540 eV. HSE06, DD-PBE0 and HISS are single points at those structures, at 510 eV. DD-PBE0 has 1/ε∞ = 0.26 of exact exchange, by the film's calculated ε∞, and HISS is a double range-separated hybrid. An even number of electrons was relaxed without spin, and then tested for a lower magnetic state in r²SCAN, but in the hybrids only at saddles with a narrow gap. \"HSE06, relaxed\" is no single point, but has each structure converged again in HSE06. At each charge DFT relaxed starting structures about the site, and for a full shell that stayed there a learned potential proposed more. The lowest form at the site was taken, which needn't be the lowest in the cell. Where hops were searched, it then settled, step by step, into any lower minimum that it reaches with its electrons kept, either over less than 0.2 eV or, if that minimum is no hop away, by a way no higher than its lowest hop. Values are for the settled form unless they say otherwise. H was searched throughout one sphere, of radius 3.5 Å about an O, so its forms lie at different places. At +1 it's a hydroxyl. At −1 it was searched as H⁻ on metal, and separately as a hydroxyl beside two electrons that metals trap within 4.2 Å of the H, and a level takes the lower of those in each method unless it says otherwise. That second search mostly began by drawing two metals together as the O between them made way. It had no learned potential, hops or settling, so how fast its form arises is unknown, and charge 0 wasn't started from it. A formation energy has the Fermi level at the conduction edge, counts O from ½O₂ and H from ½H₂ at rest, and has Kumagai and Oba's correction for a charge's images. A level (q/q′) is the Fermi level at which those charges tie. Levels are counted from the same method's conduction edge in the perfect cell, with its atoms at rest, so a negative one is in the gap and a positive one in the band. That edge is at Γ, from a 2×2×2 mesh. Electrons that spread over more than a quarter of the atoms are the band's, and give no value. Atoms' shares and charges, lengths and harmonic wavenumbers are r²SCAN's. A free energy adds the ideal gas and three modes for each atom that comes or goes, and no other change in the film's vibrations or edges. To see whether the glass itself had relaxed, each full shell's form was undone, with any missing O put back in the best of up to 25 holes. A form one hop away wasn't, and may include such a gain. It's the end of one of the lowest few hops, and others may end lower. In, Ga and Zn count as bonded to O within 2.65, 2.35 and 2.5 Å, and to H within 2.45, 2.2 and 2.25. A bond to O is broken or made if it passes that by 0.15 Å on both sides. Coordinates are in Å from the O, the vacant site, the H or the middle of two H.", "film's_making": "The film is modelled by 7 cubic, periodic and stoichiometric cells of 162 atoms, with no surface and no hydrogen of their own. A learned potential cooled each from a melt, at 10 K/ps from 1,900 to 700 K, at no pressure. 3 more of this film's cells were dropped for beginning to crystallise. r²SCAN relaxed the cells to zero pressure, though a cube keeps a shear stress of about 1 GPa, and aged them: it put a vacancy (neutral, and +2) or a proton at each O, or a hydride beside each metal atom, relaxed, undid that and relaxed again, and kept any form that was over 0.04 eV lower with no O–O or metal–metal bond. A wider search can still find lower ones. A sputtered or ALD film isn't made so, and its structure may differ.", "known_errors": "At 34 sites r²SCAN's search was repeated with twice the effort and another seed. Of their 60 forms, 49 kept their energy within 0.05 eV. Seven came out lower, by up to 0.4 eV (about 30% of r²SCAN's gap), and four higher, by up to 0.75. Forms in five compositions were relaxed again in cells eight times as large, in r²SCAN at the lower cutoff and with no new search. Some bare vacancies then gave their electrons to the band, and fell by 0.4 to 1.5 eV (30% of r²SCAN's gap or more), so the small cell can hold forms that a film wouldn't. They were all three neutral ones whose filled level lay within 0.3 eV of the conduction edge, three of 13 from there to 0.7, and seven of nine at +1 within 0.6, but none of 13 deeper forms. With electrons kept at the defect, 39 levels moved by 0.05 eV (root mean square; 4% of that gap), and 81 formation energies by 0.06, but 20 others, in which more than five atoms move over 0.5 Å, by 0.18 (15%). At the same structures, 16 r²SCAN levels differed in VASP by 0.04 eV, and 40 formation energies by 0.07 (root mean squares; 3 and 5% of the gap). From each method's conduction edge, 29 levels lay on average 0.57 eV higher in r²SCAN than in the RPA with G₀W₀'s edge, and 0.40 higher in HSE06 (19 and 14% of G₀W₀'s gap). DD-PBE0's and HISS's differed from the RPA's by 2 and 5% of it (root mean squares), though their gaps are 17% wider. Those tests were made before the hydroxyl was searched at −1. With about twice the starts its energy stayed within 0.05 eV at 17 of 24 sites, fell at six, by up to 0.3 eV (about 25% of r²SCAN's gap), and rose at one, by 0.4. A site then also starts from the whole cell's other minima, which lowered about one in eight, by a median of 0.3 eV and up to 1.2. Others may be missed by as much. In cells eight times as large, 20 forms with two electrons trapped beside one H were relaxed again too. Five of the nine whose filled level lay over r²SCAN's conduction edge or within 0.3 eV of it gave them to the band, but none of 11 deeper ones. With their electrons kept, their levels moved by 0.05 eV (root mean square; 3% of r²SCAN's gap). With the hydroxyl, 13 r²SCAN levels differed in VASP by 0.02 eV (2% of the gap), and 11 lay on average 0.57 eV over the RPA's, HSE06's 0.36 over, DD-PBE0's 0.04 under and HISS's 0.06 over (19, 12, 1 and 2% of G₀W₀'s gap). The correction for images puts its whole charge at the H, which by a model of two point charges lowers its level by about 0.02 eV.", "lab_check": "We found no measured thermodynamic level or formation energy of this defect in an amorphous film, so those and their trends with composition are unchecked. r²SCAN and HSE06 make H a shallow donor in crystalline ZnO, In₂O₃ and β-Ga₂O₃, as H or muonium is observed to be, while DD-PBE0 and HISS put its (+1/−1) level 0.3 eV under β-Ga₂O₃'s conduction edge. In dense amorphous InGaZnO₄ each method makes the lowest H⁺ stabler than the lowest H⁻ up to the conduction edge, in all eight cells, and in HSE06 no neutral atom was stable at any of 58 sites, as measured carriers and muons imply. A hydroxyl beside two trapped electrons, which was searched after that check, is stabler than the cell's lowest H⁺ at the edge in one of them in DD-PBE0 and HISS, and in none in r²SCAN or HSE06. With no bar set, H⁻'s filled level there (at the 50 or so sites where it stood out from the valence band) was on average 27% shallower in HSE06 than a measured state that grows with H but may be OH's, and 3 to 6% deeper in HISS and DD-PBE0. Five of hydrogen's harmonic wavenumbers in crystalline ZnO and In₂O₃ were 5.3% from measured ones in r²SCAN (root mean square, with the stretches' anharmonicity taken out), which just misses our bar of 5%. HSE06's gap of amorphous InGaZnO₄ is 21% under measured ones, and DD-PBE0's and HISS's are 8 to 9% over.", "cell": {"atoms": "In24 Ga12 Zn36 O90", "side_Å": 12.56, "film's_density_g/cm³": 6.06}, "site": "cell 1, site 152, an O that was chosen at random, apart from its cell's others", "cell's_gap_eV": {"r²SCAN": 0.93, "HSE06": 2.02, "DD-PBE0": 2.81, "HISS": 2.91, "HSE06, relaxed": 2.08}, "calculated_static_permittivity_in_the_correction": 14.4, "charges": [{"charge": "+1", "starting_structures": "58, of which 8 went to another place or bonding", "hydrogen_is": "a hydroxyl", "hydrogen": [{"nearest_O_Å": 1.026, "next_O_Å": 1.5, "between_those_O_Å": 2.48, "nearest_O's_metals": "Ga at 1.87 Å (4 O), Zn at 2.05 Å (4 O), Zn at 2.08 Å (4 O)", "Bader_charge_e": 0.64}], "from_the_chosen_site_Å": 3.11, "film's_change": {"furthest_move": "Zn by 1.61 Å", "move_over_0.5_Å": "2 Zn and 2 O", "bonds_broken": "1 In–O and 2 Zn–O", "bonds_made": "1 In–O and 2 Zn–O"}, "atoms_within_3.5_Å_xyz": "H 0.00 0.00 0.00; O 0.92 -0.29 0.36; O -1.11 0.91 -0.43; Ga 1.37 -2.00 -0.26; Zn 0.55 -0.37 2.38; Zn 1.80 1.56 0.69; Ga -0.01 2.10 -1.46; O 0.11 -2.27 -1.53; Ga -2.68 0.03 -0.78; O 0.36 2.85 0.26; O -1.33 0.28 2.57; O 1.11 0.89 -2.55; In -1.64 2.08 1.42; O -0.19 -2.19 2.24; O -2.70 -1.63 0.11; O 1.96 1.00 2.50; O -2.09 -0.89 -2.46; In -0.01 -1.07 -3.20; Zn 2.95 0.39 -1.81", "H's_wavenumbers_cm⁻¹": [2557, 1220, 1133], "formation_energy_eV": {"r²SCAN": -1.04, "HSE06": -0.87, "DD-PBE0": -0.54, "HISS": -0.55, "HSE06, relaxed": -0.84}, "of_which_the_images'_correction_in_r²SCAN_eV": 0.08, "a_lower_form_one_hop_away": {"hop": "the proton moves to another O", "barrier_in_r²SCAN_eV": 1.03, "formation_energy_eV": {"r²SCAN": -1.09, "HSE06": -0.92, "DD-PBE0": -0.59, "HISS": -0.57, "HSE06, relaxed": -0.89}}, "to_add_for_a_free_energy_eV": {"for its H, against 0.05 bar of H₂": {"100 °C": 0.42}}}, {"charge": "0", "searched_without": "any start from the hydroxyl beside trapped electrons, which with one electron may be a form too, and the lowest", "starting_structures": "2, of which 1 trapped their charge elsewhere in the film and 1 gave electrons to the conduction band", "no_form": "r²SCAN found none here, and the hybrids weren't tried."}, {"charge": "−1", "searched_as": "H⁻ on metal", "starting_structures": "45, of which 8 went to another place or bonding and 8 gave electrons to the conduction band", "hydrogen_is": "H on metal", "hydrogen": [{"nearest_O_Å": 2.441, "its_metals": "In at 1.75 Å (4 O)", "Bader_charge_e": -0.38}], "from_the_chosen_site_Å": 3.29, "film's_change": {"furthest_move": "O by 1.17 Å", "move_over_0.5_Å": "2 O", "bonds_broken": "3 In–O", "bonds_made": "1 In–O and 1 Ga–O"}, "atoms_within_3.5_Å_xyz": "H 0.00 0.00 0.00; In 0.81 1.54 -0.27; O 1.29 -1.98 -0.61; In -0.54 -1.98 -1.46; O -1.33 2.11 -0.85; O -2.31 -1.31 -0.09; In -2.76 0.94 0.32; O 1.04 -0.71 2.75; O 2.72 0.80 -1.08; O 1.44 2.21 1.68; O -1.83 1.18 2.26; In 1.89 -2.20 1.44; O -1.49 -0.61 -2.81; Zn -1.56 -2.54 1.39; Zn -1.23 1.39 -2.72; Zn -0.78 -0.07 3.41", "H's_wavenumbers_cm⁻¹": [1643, 701, 434], "highest_filled_Kohn–Sham_level_with_over_8%_on_H,_where_near_or_over_the_valence_edge_eV": {"r²SCAN": -0.92, "HSE06": -1.85, "DD-PBE0": -2.6, "HISS": -2.66, "HSE06, relaxed": -1.86}, "formation_energy_eV": {"r²SCAN": 1.73, "HSE06": 1.6, "DD-PBE0": 1.26, "HISS": 1.3, "HSE06, relaxed": 1.56}, "of_which_the_images'_correction_in_r²SCAN_eV": 0.12, "a_lower_form_one_hop_away": {"hop": "H moves among the metals", "barrier_in_r²SCAN_eV": 0.38, "formation_energy_eV": {"r²SCAN": 0.92, "HSE06": 0.73, "DD-PBE0": 0.37, "HISS": 0.22, "HSE06, relaxed": 0.69}}, "to_add_for_a_free_energy_eV": {"for its H, against 0.05 bar of H₂": {"100 °C": 0.28}}}, {"charge": "−1", "searched_as": "a hydroxyl beside two trapped electrons", "starting_structures": "101, of which 70 gave electrons to the conduction band, 8 went to another place or bonding and 1 trapped their charge elsewhere in the film. The structure given was relaxed from a minimum of another search in this cell", "hydrogen_is": "a hydroxyl", "hydrogen": [{"nearest_O_Å": 0.972, "next_O_Å": 2.6, "between_those_O_Å": 2.9, "nearest_O's_metals": "Ga at 1.96 Å (5 O), Zn at 2.13 Å (3 O)", "Bader_charge_e": 0.57}], "trapped_electrons": {"of_the_highest_filled_level": "In with 3 O has 18% (and gains 0.68 e), Zn with 3 O has 17% (and gains 0.39 e)", "closest_of_those_metals": "In–Zn at 2.56 Å, against 3.05 in the perfect film"}, "from_the_chosen_site_Å": 2.97, "film's_change": {"furthest_move": "O by 2.51 Å", "move_over_0.5_Å": "6 O, 2 Zn and 1 In", "bonds_broken": "3 In–O and 6 Zn–O", "bonds_made": "1 In–O and 9 Zn–O"}, "atoms_within_3.5_Å_xyz": "H 0.00 0.00 0.00; O -0.55 0.64 0.49; Ga -0.43 2.26 -0.61; Zn -2.50 -0.06 -0.01; O 0.20 1.33 -2.22; O 2.50 0.48 -0.74; O -1.94 -0.72 -1.75; Zn 1.89 1.57 1.20; Zn -0.25 -0.61 -2.77; O 1.88 -0.04 2.38; In -0.07 0.41 3.10; O 1.19 3.01 -0.08; O -2.59 -1.87 0.74; O 2.21 -2.47 -0.22; In 1.89 -2.10 1.78; Zn -1.82 -2.63 -1.12; O 0.00 -1.84 2.89", "H's_wavenumbers_cm⁻¹": [3663, 902, 748], "trapped_electrons'_Kohn–Sham_level_eV": {"r²SCAN": -0.34, "HSE06": -0.97, "DD-PBE0": -1.7, "HISS": -1.51, "HSE06, relaxed": -1.03}, "formation_energy_eV": {"r²SCAN": 1.34, "HSE06": 1.13, "DD-PBE0": 0.78, "HISS": 0.85, "HSE06, relaxed": 1.09}, "of_which_the_images'_correction_in_r²SCAN_eV": 0.06, "relaxed_at_+1,_in_r²SCAN_at_the_lower_cutoff": {"over_the_form_given_at_+1_eV": 2.23, "film's_furthest_atom_from_its_first_place_Å": 2.61}}], "level_(+1/−1)_from_the_conduction_edge_eV": {"r²SCAN": 1.19, "HSE06": 1.0, "DD-PBE0": 0.66, "HISS": 0.7, "HSE06, relaxed": 0.97}, "that_level_with_each_form_at_−1_eV": {"searched as H⁻ on metal": {"r²SCAN": 1.39, "HSE06": 1.24, "DD-PBE0": 0.9, "HISS": 0.92, "HSE06, relaxed": 1.2}, "searched as a hydroxyl beside two trapped electrons": {"r²SCAN": 1.19, "HSE06": 1.0, "DD-PBE0": 0.66, "HISS": 0.7, "HSE06, relaxed": 0.97}}, "that_level_with_the_lower_forms_one_hop_away_eV": {"r²SCAN": 1.0, "HSE06": 0.83, "DD-PBE0": 0.48, "HISS": 0.39, "HSE06, relaxed": 0.79}, "stable_charge_at_the_conduction_edge,_before_any_hop": {"r²SCAN": "+1", "HSE06": "+1", "DD-PBE0": "+1", "HISS": "+1", "HSE06, relaxed": "+1"}, "those_methods_agree_on_it": true, "notes": ["At charge +1, the film doesn't go back once the defect is undone, but in r²SCAN stays 0.40 eV over where it began.", "In the second form at −1, the film doesn't go back once the defect is undone, but in r²SCAN stays 1.91 eV over where it began."], "note_on_the_runs": "A run of rough relaxations has up to four, with the time of all and the steps of the longest.", "run_times": ["rough r²SCAN relaxations of a search, in our DFT code, 29 runs (162 to 163 atoms): 45 to 374 s each on 8 vCPUs (AMD EPYC, Intel Xeon).", "relaxations with a learned potential, and not DFT, 2 runs (163 atoms): 8 to 9 s each on one shared H100.", "rough r²SCAN relaxations of a search, in our DFT code, 33 runs (162 to 163 atoms): 71 to 1,649 s each on 4 vCPUs (AMD EPYC, Intel Xeon).", "r²SCAN relaxation and single point, in our DFT code, 6 runs (162 to 163 atoms): 139 to 345 s each on 8 vCPUs (AMD EPYC, Intel Xeon).", "single points in HSE06, DD-PBE0, HISS, with the search for lower states, in our DFT code, 3 runs (163 atoms): 40 to 44 s each on one H100.", "HSE06 relaxation and single point, in our DFT code, 3 runs (163 atoms): 24 to 31 s each on one H100.", "r²SCAN force constants by finite differences, in our DFT code, 3 runs (163 atoms): 151 to 274 s each on 8 vCPUs (AMD EPYC).", "the molecule H₂ in each method, in our DFT code (2 atoms): 46 s on one H200.", "rough r²SCAN relaxations of a search, in our DFT code (162 atoms): 9 s on one H200.", "r²SCAN relaxation and single point, in our DFT code (162 atoms): 15 s on one H200.", "single points in HSE06, DD-PBE0, HISS, with the search for lower states, in our DFT code (162 atoms): 49 s on one H200.", "HSE06 relaxation and single point, in our DFT code (162 atoms): 23 s on one H200.", "single points in r²SCAN, HSE06, DD-PBE0, HISS, with the search for lower states, in our DFT code (162 atoms): 124 s on one H200.", "single points in HSE06, with the search for lower states, in our DFT code (162 atoms): 36 s on one H200."]}